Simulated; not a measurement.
{"formula": "Sr2CaSn6", "space_group": "C2/m", "property": "plasma frequency and Fermi velocity", "method": {"name": "r²SCAN", "program": "The DFT code and BoltzTraP2 26.3.1", "known_error": "In our tests on 28 metals, its plasma frequencies missed the measured ones by 13% in the median and were mostly too high, most of all in the magnets Fe and FeSn, at 1.7 and 2.6 times the measured."}, "notes": ["BoltzTraP2 interpolated the bands from 1614 irreducible k-points. The sums over the Fermi surface are at 300 K, without spin–orbit coupling. The plasma frequency is Drude's, unscreened. All electrons are taken to have one mean free path λ, which isn't calculated. Correlations that make electrons heavier are left out."], "values": {"plasma_frequency_eV": 2.85, "rms_fermi_velocity_1e5_m_per_s": 4.95, "resistivity_times_mean_free_path_1e-16_ohm_m2": 32.5, "lowest_plasma_frequency_eV": 1.85, "highest_plasma_frequency_eV": 3.27, "resistivity_times_mean_free_path_along_best_axis_1e-16_ohm_m2": 25.7, "resistivity_times_mean_free_path_along_worst_axis_1e-16_ohm_m2": 65.9}, "structure": {"cell": {"a": 12.6, "b": 6.861, "c": 6.512, "beta": 96.62}, "sites": [["Sr", "4i", 0.3419, 0, 0.1648], ["Ca", "2a", 0, 0, 0], ["Sn", "4i", 0.1745, 0, 0.6811], ["Sn", "8j", 0.1095, 0.2877, 0.3415]], "relaxed_in": "r²SCAN", "starting_structure": "a calculated one from the Alexandria database"}, "ground_state": {"method": "r²SCAN", "program": "dft", "energy_above_hull_meV_per_atom": 123, "magnetic_order": "none"}, "notes_on_the_results": {"notes": ["The plasma frequency is 3.27 eV at 4° from a, 3.21 along b and 1.85 at 4° from the normal to the ab plane, with a root mean square of 2.85. On their own k-mesh, these sums have 0.40 states per eV and atom at the Fermi level.", "The resistivity times λ is 25.7 × 10⁻¹⁶ Ω m² along b, 26.1 at 3° from a and 65.9 at 3° from the normal to the ab plane, with a harmonic mean of 32.5."]}, "run_times": {"this_property": ["r²SCAN single point with band energies, 7 runs (9 atoms, 180 k-points): from 17 s (bands at 216 k-points) to 58 s (bands at 1,614 k-points) on 16 vCPUs (Intel Xeon), summing to 3.5 min.", "BoltzTraP2, band interpolation and Boltzmann transport, 4 runs (9 atoms, 5 bands): from 3 s (86 irreducible k-points) to 10 s (1,614 irreducible k-points) on 4 vCPUs (Intel Xeon), summing to 20 s.", "Together these used 57 vCPU-minutes."]}}